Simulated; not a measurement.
{"property": "binding of a point defect to a dislocation", "host": "GaAs", "host_structure": "zinc-blende", "dislocation": "Frank partial of vacancy type", "burgers_vector": "1/3⟨111⟩, 3.27 Å long", "line": "⟨110⟩", "fault_plane": "{111}", "core": "Ga core", "form": "a bonding that the learned potential proposed, split or spread over 8 Å", "defect": "C in place of As", "series": ["Substitutes for As, and its vacancy, at the Frank partial of vacancy type (Ga core) in GaAs, by defect", "C in place of As at the dislocations of GaAs, by dislocation"], "definition": "The defect's energy in the perfect crystal less that at its best place found at the core, each over the same cell without it, so that a positive value means attraction. The defect is defined by the atoms added and removed, and may take any shape. The main value has the Fermi level at the middle of each method's own gap, and on each side the charge that HSE06 makes stable there, among those found. The cores' own bands keep their filling.", "cell": "A periodic cell of 616 atoms, 16.0 Å long along the line, has two straight dislocations of opposite sign, joined by a ribbon of intrinsic stacking fault. Each lies 18 Å from the nearest other, and the cell was strained to cancel its mean stress, except along the line. The two cores are chemically unlike, and can carry opposite charges, which shifts each one's electrostatic potential. One dislocation takes the defect.", "method": "Plane-wave PAW DFT in our DFT code, at 0 K, with no vibrations or spin–orbit coupling. Every run has a cutoff of 330 eV (the middle of its fade, and below the program's default for many elements), with our DFT code's larger frozen core for As, and Gaussian smearing of 0.01 eV. r²SCAN relaxed the structures, at its own lattice. The values in HSE06 and a dielectric-dependent r²SCAN hybrid (8.6% exact exchange, which is 1/ε∞ in r²SCAN) are single points on those. Each supercell's energy follows our DFT code's search for lower electronic states, magnetic ones included. The reference is a perfect supercell of 576 atoms with the same length along the line. Forces are under 0.02 eV/Å, at the k-point (¼, ¼, ¼). Charged cells have Kumagai and Oba's correction, with r²SCAN's static permittivity (a mean of 13.7), and the two cells are aligned by the potential at the atoms farthest from the cores. A charge counts only where our own test finds its carriers bound to the defect, and not spread through the cell or along a core. A carrier that only a hybrid's own relaxation would trap is missed.", "search": "At the core the learned potential PET-MAD made 61 relaxations, from unlike sites and from random leaps. At each charge of the main search another learned potential relaxed 41 starts. DFT relaxed 19 structures: the lowest of those and some sites picked for their strain or bonding, and at other charges its own lowest and some with a bond opened. The perfect crystal was searched likewise, with 3 in DFT.", "known_errors": "This kind of calculation missed its small check against measurements. In Si, r²SCAN binds neutral O 44% and neutral B 90% more strongly than measured, and neutral Au 53% more weakly, though measurements average over sites. A weaker check of sites, mostly against images of nitride alloys, passed with 9 of 10: in eight cases in GaN, AlN and diamond (four from one experiment) r²SCAN puts the solute on the observed side of the core, as its size alone would, and in GaN it picks the dislocation that gathers more Al, but not the one that gathers more Mg. Binding energies in other hosts, and the charge levels, are unchecked. In 15 repeats, a cell with 1.8 times the atoms changed r²SCAN's binding by 0.025 eV (3%) on average, and by up to 0.08 eV (20%) for a charged dopant in GaAs. In 5, a longer line changed it by 0.016 eV (1%) on average. In 29 random cases, two searches from different seeds, one twice as wide and neither with exchanges of atoms, gave main values within 0.05 eV in 25. For a vacancy and an interstitial in SiC they differed by 0.6 and 0.7 eV (19 and 66%). In 6 cases the energy at some charge differed by over 0.1 eV, so the other charges and the levels are less sure. On 67 bindings in 14 semiconductors, r²SCAN in VASP differed by 0.024 eV (2%) on average, and at most by 0.18 eV (43%), for Cu in InP. That leaves out five in which VASP ended in another spin state, and those in which it gave no value. In 58 tests of r²SCAN, PBEsol and RPBE on small cells, these settings gave forces within 0.5% of those at 600 eV with the default cores.", "doubts": ["A charged defect's binding here includes the electrostatic potential of a charged line, which depends on the distance to the other core, and in a real crystal on its screening."], "charge": {"at_the_core": -1, "in_the_perfect_crystal": -1}, "binding_energy_eV": {"r²SCAN": 0.38, "HSE06": 0.39, "dielectric-dependent r²SCAN hybrid": 0.4}, "agreement": "All find attraction. They span 0.02 eV, or 5% of their mean size.", "by_charge": {"+3": {"r²SCAN at the core": "leaves holes in a band", "r²SCAN in the perfect crystal": "not calculated"}, "+1": {"r²SCAN at the core": "4 Ga at 1.95–2.05 Å, 0.0 μB", "r²SCAN in the perfect crystal": "leaves holes in a band"}, "0": {"r²SCAN at the core": "4 Ga at 2.00–2.02 Å, 1.0 μB", "r²SCAN in the perfect crystal": "leaves holes in a band"}, "−1": {"r²SCAN at the core": "4 Ga at 1.97–2.03 Å, 0.0 μB", "r²SCAN in the perfect crystal": "4 Ga at 2.04 Å, 0.0 μB", "binding_eV": {"r²SCAN": 0.38, "HSE06": 0.39}}}, "charge_levels": {"about": "Transitions between the charges that count, in eV above the perfect crystal's valence edge, so with no shallow, hydrogen-like ones. HSE06 has only the charges that r²SCAN makes stable in or near its gap, at the core or in the crystal. The core's are given only within the window in which the clean core stays neutral, as judged by the clean array's bands and by opening a bond to trap two carriers.", "r²SCAN": {"crystal's_gap": 0.96, "in_the_perfect_crystal": "none found", "window": [0.09, 0.85], "at_the_core": {"+1/−1": 0.23}, "binding_eV_with_the_Fermi_level_at_the_window's_ends": [0.65, 0.38]}, "HSE06": {"crystal's_gap": 1.36, "in_the_perfect_crystal": "none found", "window": [0.1, 1.22], "at_the_core": {"+1/−1": 0.47}, "binding_eV_with_the_Fermi_level_at_the_window's_ends": [1.12, 0.39]}}, "by_place": {"about": "r²SCAN's binding at each unlike place that it relaxed, with the charge −1 there and in the perfect crystal.", "columns": ["x from the core's middle (Å)", "y", "the clean site's volume (% over the crystal's)", "nearest atoms", "binding (eV)"], "rows": [[-2.4, 2.6, -1.0, "4 Ga at 1.97–2.03 Å", 0.38], [-0.3, -3.7, -5.3, "4 Ga at 1.99–2.02 Å", 0.33], [-4.7, -0.7, -1.2, "4 Ga at 2.01–2.04 Å", 0.26], [14.7, -5.6, 0.1, "4 Ga at 2.04–2.05 Å", 0.03, "between the dislocations"], [-1.3, -0.6, -7.1, "4 Ga at 2.03–2.05 Å", -0.22], [-1.3, -0.6, -3.0, "4 Ga at 2.04–2.05 Å", -0.23], [5.4, 1.2, 14.7, "4 Ga at 2.09–2.15 Å", -0.91]]}, "structures_in_r²SCAN": {"about": "Of the main states. Atoms are given in Å from the guest, with z along the line, and at the core y normal to {111}. The crystal's nearest neighbours are 2.45 Å apart. A Löwdin charge depends on its basis, and suits only a comparison of the two places.", "clean_core": {"period_ang": 8.02, "in_8.02_ang_of_line": {"rings_of_3_4_5_or_7_atoms": {"4": 2, "5": 7, "7": 6}, "atoms_without_their_four_usual_neighbours": {"As bonded to 5 Ga": 2, "Ga bonded to 3 As and 1 Ga": 6}}, "shortest_and_longest_bonds_ang": {"Ga–As": [2.38, 2.72], "Ga–Ga": [2.4, 2.47]}, "least_and_greatest_bond_angle_deg": [75, 157]}, "at_the_core": {"ang_from_the_core's_middle": 3.5, "side": "the extra half-plane's (compressed)", "clean_site's_Voronoi_volume_percent_over_the_crystal's": -1.0, "clean_site's_neighbours": {"Ga": 4}, "electron's_potential_energy_at_the_clean_site_over_the_far_atoms'_eV": 0.21, "nearest_atoms": "4 Ga at 1.97–2.03 Å", "ang_off_its_site": 0.08, "host_atoms_that_moved_over_0.3_bonds": 0, "Lowdin_charge_e": -0.77, "moment_added_to_the_cell_muB": 0.0, "charge_correction_eV": 0.04, "atoms": ["C 0.00 0.00 0.00", "Ga 0.00 -1.97 -0.05", "Ga -0.85 0.69 -1.69", "Ga 1.86 0.61 0.55", "Ga -1.01 0.65 1.64", "As 2.32 2.92 -0.10", "As -1.02 3.12 1.87", "Ga 2.18 0.67 3.05", "As 1.35 -3.02 1.91", "As -3.26 0.06 -2.02", "As -2.17 -3.17 -0.06", "As -0.03 0.03 3.85", "As -3.35 0.04 1.90", "As -1.04 3.12 -2.05", "As 1.33 -3.01 -2.06", "As 0.04 0.05 -3.97", "As 4.02 -0.57 -0.11", "Ga 3.16 -2.81 -0.12"]}, "in_the_perfect_crystal": {"nearest_atoms": "4 Ga at 2.04 Å", "ang_off_its_site": 0.0, "host_atoms_that_moved_over_0.3_bonds": 0, "Lowdin_charge_e": -0.75, "moment_added_to_the_cell_muB": 0.0, "charge_correction_eV": 0.04, "atoms": ["C 0.00 0.00 0.00", "Ga 1.92 0.68 0.00", "Ga 0.00 -2.04 0.00", "Ga -0.96 0.68 1.67", "Ga -0.96 0.68 -1.67", "As 1.12 -3.19 1.94", "As 1.12 -3.19 -1.95", "As -2.24 -3.19 0.00", "As 3.38 0.01 1.94", "As -3.37 0.01 1.96", "As -1.13 3.18 1.96", "As 3.38 0.01 -1.94", "As 2.26 3.18 0.00", "As -3.37 0.01 -1.96", "As -1.13 3.18 -1.96", "As -0.01 0.01 3.91", "As -0.01 0.01 -3.92"]}}, "run_times": ["r²SCAN relaxation of the host alone in the dipole's cell, with a search for lower electronic states, in our DFT code (616 atoms): 56 s on one H200.", "a search of a defect's sites and shapes, with the learned potential PET-MAD, 2 runs (576 to 616 atoms): 131 to 283 s each on 16 vCPUs (AMD EPYC).", "r²SCAN relaxation of the defect in the dipole's cell, with a search for lower electronic states, in our DFT code, 19 runs (616 atoms): 56 to 120 s each on one H100.", "relaxations with a learned potential, and not DFT, 7 runs (576 to 616 atoms): 4 to 10 s each on one shared H100.", "r²SCAN relaxation of the host after the guest has left, in the dipole's cell, with a search for lower electronic states, in our DFT code (616 atoms): 63 s on one H100.", "HSE06 single point of the defect in the dipole's cell, with a search for lower electronic states, in our DFT code, 3 runs (616 atoms): 122 to 124 s each on one H100.", "HSE06 single point of the host alone in the dipole's cell, with a search for lower electronic states, in our DFT code (616 atoms): 108 s on one H200.", "r²SCAN relaxation of carriers that the clean core traps, in the dipole's cell, with a search for lower electronic states, in our DFT code, 2 runs (616 atoms): 59 to 102 s each on one H200.", "HSE06 single point of carriers that the clean core traps, in the dipole's cell, with a search for lower electronic states, in our DFT code (616 atoms): 102 s on one H200.", "dielectric-dependent r²SCAN hybrid single point of the defect in the dipole's cell, with a search for lower electronic states, in our DFT code (616 atoms): 151 s on one H100.", "dielectric-dependent r²SCAN hybrid single point of the host alone in the dipole's cell, with a search for lower electronic states, in our DFT code (616 atoms): 134 s on one H200.", "r²SCAN relaxation of the host alone in the perfect supercell, with a search for lower electronic states, in our DFT code (576 atoms): 41 s on one H100.", "r²SCAN relaxation of the defect in the perfect supercell, with a search for lower electronic states, in our DFT code, 3 runs (576 atoms): 49 to 56 s each on one H200.", "HSE06 single point of the defect in the perfect supercell, with a search for lower electronic states, in our DFT code (576 atoms): 93 s on one H200.", "HSE06 single point of the host alone in the perfect supercell, with a search for lower electronic states, in our DFT code (576 atoms): 87 s on one H200.", "dielectric-dependent r²SCAN hybrid single point of the defect in the perfect supercell, with a search for lower electronic states, in our DFT code (576 atoms): 117 s on one H200.", "dielectric-dependent r²SCAN hybrid single point of the host alone in the perfect supercell, with a search for lower electronic states, in our DFT code (576 atoms): 114 s on one H200."]}